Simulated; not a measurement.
{"formula": "Ti4SnO10", "space_group": "P-1", "property": "Seebeck coefficient against doping and temperature", "of": {"carriers": "electrons"}, "method": {"name": "Boltzmann equation at a constant relaxation time, on r²SCAN's bands with spin–orbit coupling", "program": "The DFT code and BoltzTraP2 26.3.1", "known_error": "In our only tests with gaps over 1 eV in r²SCAN, on three oxides and TiCoSb, whose gaps reach 2.2 eV, it fell short of all 14 measured coefficients, typically by a third. Our checks add no k-points between the lines that a note describes, so a value can occasionally be off by several times what they show, above all where many bands cross near an edge, as in a supercell."}, "notes": ["Each mass is that of one parabolic band with as many electrons and the same conductivity or Seebeck coefficient.", "The values without an axis are for grains of all orientations side by side. In so low a symmetry the axes are the conductivity's principal ones, which are found anew at each doping and temperature.", "While one sign of carrier conducts, the coefficient depends on how the relaxation time changes with energy, and not on its length. The second set of values has scattering in proportion to the density of states, which in doped crystals missed measurements by more, nearly always falling short, and sometimes had the wrong sign.", "Doping only moves the Fermi level in the static crystal's bands, which is crude at 10²¹ per cm³. Phonon drag and polarons are left out, and whether the crystal can be so doped or so heated isn't calculated.", "The remaining notes are on the crystal's structure and ground state.", "The gap in r²SCAN is typically 20 to 30% too narrow, by our tests."], "caution": "Some of these results are doubtful; see the notes after them.", "values": {"net_doping_per_cm3": [1e+18, 1e+19, 1e+20, 1e+21], "seebeck_coefficient_microvolt_per_K": {"300 K": [-596, -400, -218, -85], "600 K": [-715, -517, -322, -150], "900 K": [-778, -580, -383, -198]}, "seebeck_coefficient_with_scattering_by_density_of_states_microvolt_per_K": {"300 K": [-512, -316, -137, -31], "600 K": [-624, -427, -234, -73], "900 K": [-692, -493, -297, -117]}, "seebeck_coefficient_by_axis_microvolt_per_K": {"best conducting": {"300 K": [-599, -402, -218, -81], "600 K": [-708, -510, -315, -138], "900 K": [-764, -566, -369, -181]}, "second": {"300 K": [-588, -392, -214, -81], "600 K": [-709, -511, -317, -144], "900 K": [-778, -579, -383, -203]}, "third": {"300 K": [-601, -405, -222, -118], "600 K": [-765, -568, -375, -215], "900 K": [-837, -639, -442, -248]}}, "conductivity_over_relaxation_time_1e18_per_ohm_m_s": {"300 K": [0.017, 0.17, 1.6, 13], "600 K": [0.013, 0.13, 1.3, 11], "900 K": [0.01, 0.1, 0.98, 8.7]}, "conductivity_over_relaxation_time_by_axis_1e18_per_ohm_m_s": {"best conducting": {"300 K": [0.032, 0.32, 3.1, 25], "600 K": [0.024, 0.24, 2.4, 20], "900 K": [0.018, 0.18, 1.7, 15]}, "second": {"300 K": [0.014, 0.14, 1.3, 11], "600 K": [0.01, 0.1, 1.0, 8.3], "900 K": [0.0077, 0.077, 0.76, 6.7]}, "third": {"300 K": [0.0047, 0.047, 0.45, 3.6], "600 K": [0.0043, 0.043, 0.43, 4.3], "900 K": [0.0044, 0.044, 0.44, 4.4]}}, "fermi_level_above_the_conduction_band_bottom_eV": {"300 K": [-0.11, -0.05, 0.02, 0.13], "600 K": [-0.29, -0.17, -0.05, 0.1], "900 K": [-0.51, -0.33, -0.15, 0.05]}, "conductivity_mass_in_electron_masses": {"300 K": [1.7, 1.7, 1.8, 2.2], "600 K": [2.2, 2.2, 2.2, 2.6], "900 K": [2.8, 2.8, 2.9, 3.2]}, "seebeck_mass_in_electron_masses": {"300 K": [2.2, 2.2, 2.4, 3.0], "600 K": [2.8, 2.8, 2.8, 3.1], "900 K": [3.0, 3.0, 3.0, 3.1]}, "highest_power_factor_over_relaxation_time_1e10_W_per_m_K2_s": {"300 K": 10, "600 K": 24, "900 K": 34}, "doping_at_that_power_factor_per_cm3": {"300 K": 5e+20, "600 K": 1e+21, "900 K": 1e+21}, "seebeck_coefficient_at_that_power_factor_microvolt_per_K": {"300 K": -118, "600 K": -153, "900 K": -198}, "gap_of_these_bands_eV": 2.29}, "structure": {"cell": {"a": 4.641, "b": 5.525, "c": 12.885, "alpha": 101.91, "beta": 90.05, "gamma": 90.03}, "sites": [["Ti", "1a", 0, 0, 0], ["Ti", "1e", 0.5, 0.5, 0], ["Ti", "2i", 0.0006, 0.5774, 0.4009], ["Ti", "2i", 0.4835, 0.9136, 0.5986], ["Ti", "2i", 0.4972, 0.2968, 0.1996], ["Sn", "2i", 0.0023, 0.7988, 0.2011], ["O", "2i", 0.1949, 0.3458, 0.4625], ["O", "2i", 0.1959, 0.1449, 0.6542], ["O", "2i", 0.2004, 0.5324, 0.265], ["O", "2i", 0.1998, 0.7443, 0.0555], ["O", "2i", 0.1988, 0.9362, 0.8642], ["O", "2i", 0.3018, 0.2481, 0.0624], ["O", "2i", 0.2985, 0.6488, 0.6614], ["O", "2i", 0.3084, 0.8442, 0.4604], ["O", "2i", 0.3179, 0.0449, 0.2625], ["O", "2i", 0.3171, 0.4443, 0.8607]], "relaxed_in": "r²SCAN", "starting_structure": "a calculated one from the Materials Project"}, "ground_state": {"method": "r²SCAN", "program": "dft", "energy_above_hull_meV_per_atom": 30, "magnetic_order": "none"}, "notes_on_the_results": {"notes": ["The bands have a gap of 2.29 eV, against a gap of 2.29 eV without spin–orbit coupling.", "The sums count the calculated bands' states within 1.2 eV of the band edges, with BoltzTraP2's limit on the Fermi function's argument (fd._FD_XMAX) set to 60. For the second set, our script finds the mean squared velocity at each energy in bins of 0.005 meV, on up to eight randomly shifted k-meshes.", "BoltzTraP2 interpolated the bands from 1,339 k-points that symmetry leaves distinct, and misses further points near the edges by about 1 meV. The crystal's lattice planes lie up to 12.6 Å apart, so each k-point near a band edge was put on a line of 16 across the zone, at right angles to those planes. As a check, the sums were repeated with lines of half as many, and with a Fourier series that is smoother from one line to the next, each time with other random shifts. That changes the given tables of Seebeck coefficients and conductivities by 2% or less, with a coefficient's size taken as at least 86 μV/K and at most 500.", "The highest power factor is sought among the dopings of 10¹⁷ to 10²¹ per cm³ that give the coefficient the carriers' own sign, and leave the Fermi level within 0.5 eV of the gap. At 900 K it is still rising at one of those limits."]}, "run_times": {"this_property": ["r²SCAN+SOC single point with band energies, 3 runs (30 atoms, 32 k-points): from 58 s (bands at 71 k-points) to 79 s (bands at 97 k-points) on 16 vCPUs (AMD EPYC), summing to 3.6 min.", "r²SCAN+SOC single point with band energies, 8 runs (30 atoms, 32 k-points): from 3.4 min (bands at 139 k-points) to 7.2 min (bands at 138 k-points) on 16 vCPUs (Intel Xeon), summing to 40 min.", "BoltzTraP2, band interpolation and Boltzmann transport, 3 runs (30 atoms, 28 bands): from 34 s (671 irreducible k-points) to 87 s (1,339 irreducible k-points) on 4 vCPUs (AMD EPYC), summing to 2.9 min.", "Together these used 12 vCPU-hours."]}}